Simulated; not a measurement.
{"material": "amorphous C₃₉B₃₀H₂₀N₁₁ at 2.471 g/cm³", "family": "covalent amorphous films", "design": {"base": "C", "second": "H", "second_percent": 20, "third": "N", "third_percent": 11, "fourth": "B", "fourth_percent": 30, "packing": 87}, "nominal_atomic_percent": {"B": 30.0, "C": 39.0, "H": 20.0, "N": 11.0}, "method": "One cell of this glass, which learned potentials quenched from the melt and DFT then relaxed. One cell's values scatter about the glass's. Springs hindered gas molecules from forming while it was hot, and where there is Si they also hinder any O from bonding to C or H. The density is an input. So fast a quench leaves far more dangling bonds than a real film has, and the composition may really crystallise or unmix. VASP then calculated the cells in r²SCAN+rVV10 at one k-point, without spin. A cell counts as relaxed if no force is over 0.15 eV/Å. A learned potential proposes how the ions follow a strain or a field, and directions in which it slides are pinned. That can leave one cell's modulus a fifth too high. The moduli are Voigt's averages, an upper bound. Neighbours are counted within 0.4 Å of the sum of their covalent radii but not across four-membered rings, and their means are over the atoms other than hydrogen. The mean bond length averages each kind of bond's median, and leaves out bonds to hydrogen. The formation energy is from the elements' crystals and molecules, whose runs had their own cutoff and k-meshes, with no correction. The electrons' responses are plain r²SCAN's. The spectrum is of independent electrons on a finer mesh, with the empty bands raised by HSE06's shift. The index is at 633 nm, from ε∞ in a finite field, with that spectrum's dispersion. A defect's absorption can pull a cell's index below √ε∞.", "check_against_measurements": {"summary": "Against measurements on deposited films, at their measured densities, this method's mean error, and its root-mean-square error in a change, were: Young's modulus 15% high and 31% (9 cases, and 4 with no value); index 31% high and 76% (10 cases, and 7 with no value); dielectric constant κ 4% low and 23% (13 cases, and 1 with no value). Over amorphous materials of all sorts, they were 1% high and 2% for 50 bond lengths, and 1% high and 13% for 53 coordination numbers. The index did no better than predicting no change. No formation energy or thermal conductivity was compared.", "properties": {"Young's modulus": {"bar": "missed, with an error in a change of 31%, against a bar of 22% and 143% for predicting no change", "least_change_taken_as_resolved": "37%"}, "dielectric constant κ": {"bar": "missed, with an error in a change of 23%, against a bar of 15% and 40% for predicting no change", "least_change_taken_as_resolved": "27%"}, "mean bond length": {"bar": "missed, with an error in a change of 2.7% among films, against a bar of 2% and 22% for predicting no change", "least_change_taken_as_resolved": "4%"}, "mean coordination number": {"bar": "missed, with an error in a change of 13% (15% among films), against a bar of 10% and 69% for predicting no change", "least_change_taken_as_resolved": "17%"}}, "failed": {"refractive index": "an error in a change of 76%, against a bar of 3.5% and 18% for predicting no change"}}, "atoms_in_the_cell": {"B": 36, "C": 46, "H": 23, "N": 13}, "density_g_per_cm3": 2.471, "youngs_modulus_gpa": 311.359, "mean_coordination": 3.716, "mean_bond_length_angstrom": 1.551, "formation_energy_ev_per_atom": 0.026, "pressure_gpa": 12.677, "bulk_modulus_gpa": 217.721, "shear_modulus_gpa": 123.393, "failures": [], "structure_from_the_learned_potential": {"cubic_cell_side_angstrom": 9.169, "positions_angstrom": {"B": [[1.483, 8.815, 8.616], [0.689, 1.757, 0.221], [4.508, 0.863, 4.239], [5.905, 8.574, 7.457], [7.781, 6.274, 4.094], [9.105, 0.331, 7.326], [3.819, 7.762, 8.284], [3.24, 1.529, 1.635], [8.408, 8.824, 4.538], [5.915, 5.191, 5.213], [0.288, 4.047, 3.757], [7.9, 4.356, 5.686], [1.569, 8.9, 1.844], [6.686, 4.854, 0.726], [7.741, 2.688, 0.865], [8.774, 7.268, 2.416], [7.026, 0.101, 2.35], [3.968, 6.421, 6.091], [2.384, 1.873, 4.991], [0.67, 2.961, 2.469], [3.863, 1.25, 7.064], [2.777, 5.366, 7.554], [0.521, 2.282, 4.215], [4.586, 4.383, 8.937], [7.482, 1.712, 4.334], [8.039, 5.305, 9.146], [5.363, 2.765, 1.281], [6.027, 7.73, 5.254], [8.378, 0.219, 0.672], [5.346, 6.893, 0.598], [7.469, 7.928, 0.03], [6.035, 1.301, 0.951], [5.301, 6.569, 3.209], [7.19, 6.502, 7.163], [2.288, 4.301, 3.866], [4.184, 3.209, 3.511]], "C": [[5.441, 8.954, 2.039], [0.928, 1.514, 2.966], [1.378, 7.4, 2.148], [1.431, 6.404, 1.149], [3.782, 4.604, 4.116], [5.065, 7.52, 2.063], [8.778, 7.413, 4.086], [1.216, 3.619, 6.229], [8.009, 6.676, 8.498], [9.157, 4.473, 8.327], [8.104, 4.755, 4.201], [0.077, 6.816, 7.69], [0.546, 5.535, 7.473], [2.946, 0.833, 3.977], [5.107, 0.443, 6.528], [2.253, 0.862, 2.632], [7.49, 2.824, 8.446], [7.862, 0.047, 8.333], [8.64, 1.98, 5.335], [3.721, 0.825, 0.281], [6.724, 4.057, 4.457], [6.257, 2.844, 7.937], [5.103, 0.202, 0.554], [5.099, 2.896, 8.806], [3.848, 7.742, 5.23], [4.964, 8.852, 5.172], [3.93, 2.031, 8.427], [4.361, 5.01, 5.481], [1.565, 5.066, 6.561], [3.946, 2.862, 2.031], [5.358, 8.147, 8.867], [8.798, 3.225, 6.25], [0.597, 1.868, 7.879], [1.589, 3.298, 4.84], [1.827, 2.554, 7.216], [4.371, 5.398, 2.998], [1.397, 4.374, 2.661], [2.968, 8.907, 8.72], [0.799, 8.052, 7.448], [1.231, 5.058, 1.399], [8.727, 3.024, 7.7], [2.736, 2.999, 8.375], [0.486, 4.261, 0.498], [6.362, 2.713, 4.294], [0.123, 2.976, 1.061], [8.609, 0.549, 5.842]], "H": [[3.962, 7.528, 1.987], [6.538, 4.591, 7.204], [3.307, 3.637, 1.606], [6.096, 2.862, 6.862], [2.165, 2.88, 0.137], [1.376, 6.704, 0.123], [1.556, 7.919, 6.684], [4.24, 4.188, 6.185], [2.533, 9.115, 4.439], [7.128, 0.823, 8.181], [0.083, 0.952, 2.621], [5.163, 4.814, 2.49], [0.556, 7.043, 4.467], [2.97, 8.205, 5.681], [7.561, 0.364, 6.121], [6.906, 3.779, 2.502], [8.389, 6.148, 2.135], [1.802, 7.077, 3.092], [3.653, 5.57, 2.201], [4.779, 0.35, 2.719], [1.614, 5.684, 5.664], [5.831, 1.228, 6.289], [3.585, 7.504, 4.196]], "N": [[3.249, 4.358, 8.407], [7.449, 1.264, 1.284], [6.65, 3.617, 1.525], [6.275, 6.554, 4.344], [5.067, 2.241, 4.2], [3.574, 6.584, 7.461], [2.669, 1.703, 6.374], [7.498, 0.414, 3.716], [0.793, 0.32, 0.657], [6.511, 7.593, 6.583], [6.902, 5.223, 6.481], [5.422, 5.447, 0.265], [7.869, 8.202, 1.542]]}}, "structure_relaxed_by_dft": {"cubic_cell_side_angstrom": 9.169, "positions_angstrom": {"B": [[1.472, 8.737, 8.591], [0.635, 1.675, 0.152], [4.48, 0.864, 4.202], [6.088, 8.657, 7.45], [7.736, 6.26, 3.997], [8.977, 0.304, 7.276], [3.8, 7.723, 8.244], [3.202, 1.552, 1.548], [8.265, 8.807, 4.551], [5.868, 5.218, 5.113], [0.289, 4.109, 3.787], [7.874, 4.38, 5.693], [1.471, 8.9, 1.79], [6.631, 4.814, 0.66], [7.721, 2.683, 0.884], [8.622, 7.264, 2.399], [6.953, 0.108, 2.339], [3.934, 6.445, 6.035], [2.4, 1.829, 4.957], [0.736, 2.861, 2.362], [3.881, 1.261, 7.028], [2.758, 5.34, 7.492], [0.541, 2.096, 4.328], [4.51, 4.404, 8.889], [7.41, 1.693, 4.326], [7.924, 5.288, 9.011], [5.345, 2.767, 1.225], [6.005, 7.739, 5.192], [8.263, 0.15, 0.617], [5.262, 6.893, 0.573], [7.225, 7.891, 9.146], [6.018, 1.292, 0.986], [5.205, 6.59, 3.158], [7.14, 6.484, 7.076], [2.286, 4.181, 3.825], [4.153, 3.195, 3.455]], "C": [[5.378, 8.997, 2.006], [0.791, 1.45, 2.996], [1.279, 7.414, 2.185], [1.188, 6.419, 1.201], [3.721, 4.614, 4.056], [4.978, 7.555, 2.029], [8.703, 7.43, 4.083], [1.156, 3.592, 6.2], [7.911, 6.68, 8.443], [9.116, 4.47, 8.291], [8.09, 4.735, 4.203], [0.011, 6.82, 7.641], [0.49, 5.547, 7.412], [2.922, 0.832, 3.883], [5.127, 0.461, 6.507], [2.172, 0.901, 2.553], [7.456, 2.863, 8.454], [7.68, 0.04, 8.244], [8.588, 1.985, 5.31], [3.702, 0.82, 0.232], [6.663, 4.052, 4.383], [6.222, 2.883, 7.932], [5.092, 0.228, 0.502], [5.049, 2.938, 8.785], [3.797, 7.77, 5.212], [4.929, 8.861, 5.149], [3.896, 2.045, 8.382], [4.309, 5.034, 5.411], [1.534, 5.054, 6.517], [3.91, 2.858, 1.983], [5.408, 8.153, 8.847], [8.746, 3.234, 6.23], [0.536, 1.838, 7.826], [1.515, 3.25, 4.804], [1.773, 2.523, 7.172], [4.266, 5.43, 2.925], [1.298, 4.323, 2.649], [2.949, 8.858, 8.715], [0.725, 8.085, 7.399], [1.135, 5.046, 1.382], [8.693, 3.029, 7.685], [2.684, 2.983, 8.337], [0.51, 4.23, 0.438], [6.312, 2.721, 4.278], [0.184, 2.921, 0.99], [8.422, 0.521, 5.832]], "H": [[3.878, 7.576, 1.926], [6.392, 4.586, 7.112], [3.301, 3.654, 1.538], [6.071, 2.866, 6.853], [2.131, 2.842, 0.099], [1.003, 6.744, 0.19], [1.46, 7.951, 6.602], [4.219, 4.207, 6.126], [2.512, 9.082, 4.303], [7.101, 0.956, 8.284], [9.12, 0.865, 2.667], [5.013, 4.858, 2.357], [0.486, 7.095, 4.491], [2.926, 8.231, 5.694], [7.361, 0.475, 6.076], [6.788, 3.836, 2.527], [8.211, 6.124, 2.167], [1.731, 7.084, 3.114], [3.518, 5.65, 2.165], [4.681, 0.381, 2.652], [1.598, 5.661, 5.601], [5.78, 1.298, 6.232], [3.516, 7.53, 4.18]], "N": [[3.158, 4.357, 8.391], [7.456, 1.252, 1.281], [6.638, 3.637, 1.539], [6.218, 6.552, 4.258], [5.019, 2.246, 4.166], [3.556, 6.564, 7.417], [2.66, 1.683, 6.331], [7.388, 0.407, 3.709], [0.692, 0.25, 0.604], [6.513, 7.588, 6.5], [6.825, 5.2, 6.408], [5.361, 5.453, 0.246], [7.753, 8.173, 1.533]]}}, "run_times": ["melt and quenches on learned NEPs in LAMMPS, and an anneal on PET-MAD-S 1.6, 6 runs (114 to 118 atoms): 7,515 to 8,901 s each on 4 vCPUs (AMD EPYC).", "r²SCAN+rVV10 relaxation in VASP, 6 runs (114 to 118 atoms): 418 to 901 s each on 16 vCPUs (AMD EPYC, Intel Xeon).", "r²SCAN response to a field in VASP, 3 runs (114 to 115 atoms): 490 to 1,019 s each on 16 vCPUs (AMD EPYC, Intel Xeon).", "r²SCAN+rVV10 force constants in VASP, 2 runs (115 atoms): 610 to 968 s each on 16 vCPUs (AMD EPYC).", "r²SCAN+rVV10 elastic constants in VASP, 6 runs (114 to 118 atoms): 535 to 1,323 s each on 16 vCPUs (AMD EPYC, Intel Xeon).", "HSE06 levels in VASP, 4 runs (114 to 115 atoms): 49 to 70 s each on 16 vCPUs (AMD EPYC).", "r²SCAN optical spectrum in VASP, 4 runs (114 to 115 atoms): 199 to 847 s each on 16 vCPUs (AMD EPYC).", "r²SCAN+rVV10 force constants in VASP, with no result: 479 s on 16 vCPUs (AMD EPYC).", "r²SCAN response to a field in VASP, with no result: 2,441 s on 16 vCPUs (AMD EPYC)."]}